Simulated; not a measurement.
{"formula": "YAg2F6", "space_group": "Immm", "property": "relaxed structure and formation energy", "method": {"name": "r²SCAN", "program": "dft", "known_error": "On oxides and halides in our tests, it missed measured formation enthalpies by 0.07 eV per atom and volumes by 1% on average. Its competing phases and elements may have used any of our builds. Put on one zero, their energies agreed within 0.13 meV per atom in nine of ten, but about one magnetic run in fifty ended in another state."}, "notes": ["A learned potential took the relaxation's first steps, and DFT finished it. No distortion of lower symmetry was looked for, except any that an order of spins or orbitals brings, so the crystal may be unstable against one.", "The hull is built from a list of measured and predicted phases of these elements, in the same method. Most of those were relaxed by a learned potential and then loosely by DFT, which in a few left the potential's cell as it was.", "In our tests the cohesive energies of 22 transition metals missed by 0.4 eV per atom on average, and a compound carries its elements' errors in proportion.", "The states at the Fermi level are averaged over about 0.1 eV.", "A label such as F1 counts that element's sites, in the structure's order.", "The formation energy is relative to fcc Ag, hcp Y (ferromagnetic in r²SCAN, unlike the real metal; the moments lower that metal by about 40 meV per Y atom) and F₂ molecules.", "Our list of phases has no other structure of this formula, so none was compared.", "Without a U, r²SCAN can turn an insulating oxide or halide with moments into a metal.", "r²SCAN can give a metal moments that are too large, or that the real one lacks, and can choose the wrong order."], "caution": "Some of these results are doubtful; see the notes after them.", "structure": {"cell": {"a": 3.736, "b": 5.462, "c": 12.158}, "sites": [["Ag", "4i", 0, 0, 0.3307], ["Y", "2a", 0, 0, 0], ["F", "4h", 0, 0.2712, 0.5], ["F", "8l", 0, 0.2491, 0.1539]], "relaxed_in": "r²SCAN", "before_relaxation": {"source": "a calculated one from the Alexandria database", "space_group": "Immm", "cell": {"a": 3.779, "b": 5.572, "c": 12.432}, "sites": [["Ag", "4i", 0, 0, 0.3318], ["Y", "2a", 0, 0, 0], ["F", "4h", 0, 0.2742, 0.5], ["F", "8l", 0, 0.2483, 0.1526]]}}, "values": {"formation_energy_eV_per_atom": -2.653, "energy_above_hull_meV_per_atom": 47, "cohesive_energy_eV_per_atom": 4.33, "band_gap_eV": 0.0, "states_at_fermi_level_per_eV_per_atom": 0.21, "unenhanced_sommerfeld_coefficient_mJ_per_K2_per_mol_of_atoms": 0.5, "density_g_per_cm3": 5.6, "volume_Å3_per_atom": 13.78, "magnetic_order": "ferromagnetic", "kind_of_order_is_decided_in_this_method": false, "net_moment_μB_per_formula_unit": 1.0, "dimensions_of_bonding": 3, "is_polar": false, "nearest_neighbours_Å": {"Y–F": 2.25, "Ag–F": 2.32}, "neighbours": {"Ag": "8 F (4 at 2.32 and 4 at 2.54 Å) [AgF₈ cube]", "Y": "8 F (4 at 2.25 and 4 at 2.31 Å) [YF₈ cube]", "F1": "2 Y at 2.25 Å (112° apart) and 2 Ag at 2.54 Å", "F2": "1 Y at 2.31 Å and 3 Ag (2 at 2.32 and 1 at 2.54 Å)"}, "shortest_distances_of_other_pairs_Å": {"Ag–Ag": 3.74, "Y–Y": 3.74, "Ag–Y": 3.9}, "lowest_mixture_of_other_formulas": [{"formula": "YAgF4", "space_group": "Pnma", "share_of_atoms": 0.667, "formation_energy_eV_per_atom": -3.386, "structure_is_by_analogy": true}, {"formula": "AgF2", "space_group": "Pbca", "share_of_atoms": 0.333, "formation_energy_eV_per_atom": -1.328, "structure_is_from": "the Materials Project"}], "energy_above_that_mixture_meV_per_atom": 47}, "notes_on_the_results": {"notes": ["Through its 8 F, Ag shares edges with 7 Ag and 5 Y. Through its 8 F, Y shares edges with 10 Ag and 2 Y.", "The magnetic order is undecided, since the lowest states are too close to rank with confidence.", "It has no gap, as the valence and conduction bands overlap, by at least 0.60 eV."]}, "run_times": {"relaxation_and_ground_state": ["The learned potential PET-MAD, first guess at the structure, which DFT may not use (9 atoms): 14 s on 4 vCPUs (Intel Xeon).", "r²SCAN single point, 7 runs (9 atoms): from 8 s (240 k-points, light settings) to 15 s (240 k-points, spin-polarised, light settings) on 4 vCPUs (AMD EPYC), summing to 81 s.", "r²SCAN single point, 9 runs (spin-polarised, light settings): from 7 s (18 atoms, 120 k-points) to 18 s (36 atoms, 72 k-points) on 16 vCPUs, summing to 1.8 min.", "r²SCAN relaxation, 5 runs (spin-polarised): from 12 s (9 atoms, 320 k-points, 5 steps) to 23 s (18 atoms, 384 k-points, 2 steps) on 16 vCPUs (AMD EPYC), summing to 78 s.", "r²SCAN single point with band energies, 5 runs (9 atoms, 768 k-points, spin-polarised): from 11 s (bands at 14 k-points) to 23 s (bands at 504 k-points) on 16 vCPUs (AMD EPYC), summing to 90 s.", "Together these used 79 vCPU-minutes."]}}